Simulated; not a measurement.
{"formula": "Cu3Au3Zn8", "space_group": "P-1", "property": "orbital make-up of the electronic states", "method": {"name": "r²SCAN, with Löwdin's projections of the states", "program": "our DFT code", "known_error": "In our tests on 61 crystals, our DFT code and VASP agreed within 0.05 eV on a centre and 1 point on a share nine times in ten, but another choice of orbitals often changes a share by 10 to 60% of itself, and typically moves a centre by 0.1 eV, or by 0.3 for an early metal's d and 0.7 for a metal's p."}, "notes": ["Our DFT code projects the states on free atoms' orbitals, made orthogonal by Löwdin's method, and our own script averages over energy, so counts and shares are approximate.", "A shell's centre is the mean energy of the middle 80% of its filled states, over all its element's atoms, and its marks are the means around their 10% and 90% points. Its count includes its share of the bonds, so a formally empty shell has one too.", "In our tests against measurement (in arXiv:1505.05245 and arXiv:2007.11150), r²SCAN put the d states of Zn and Cd 1.6 to 3.2 eV too high.", "Energies are from the Fermi level, and states are counted down to −12 eV, or −17 for Zn 3d. A shell may have gaps between its marks, so its centre is a mean and needn't be a level. Weight in a distant band can pull a mark far out, and the centre too.", "Densities of states are of both spins, and are converged to about 5%, except beside narrow peaks and in dips. Those at the Fermi level are averaged over about 0.1 eV, so beside a steep edge they take in its tail.", "These states are calculated without spin–orbit coupling, which would split Au 5d."], "caution": "Some of these results are doubtful; see the notes after them.", "values": {"filled_shells": {"Cu 3d": {"electrons_per_atom": 9.8, "centre_eV": -3.1, "lower_mark_eV": -4.5, "upper_mark_eV": -2.3}, "Au 5d": {"electrons_per_atom": 9.8, "centre_eV": -5.0, "lower_mark_eV": -6.8, "upper_mark_eV": -3.3}, "Zn 3d": {"electrons_per_atom": 10.0, "centre_eV": -7.75, "lower_mark_eV": -8.3, "upper_mark_eV": -7.1}}, "states_at_the_fermi_level_per_eV_per_atom": 0.26, "mean_states_per_eV_per_atom_in_ranges_from_the_fermi_level": {"−1.5 to 0 eV": 0.29, "−0.3 to 0 eV": 0.27, "0 to 0.3 eV": 0.25, "0 to 1.5 eV": 0.23}, "shares_at_the_fermi_level_percent": {"Cu 3d": 7, "Au 5d": 5, "Zn 3d": 1, "the rest": 87}, "states_at_the_fermi_level_per_eV_per_atom_of_its_element": {"Cu 3d": 0.082, "Au 5d": 0.058, "Zn 3d": 0.005}}, "structure": {"cell": {"a": 4.271, "b": 6.79, "c": 7.576, "alpha": 93.73, "beta": 97.68, "gamma": 104.75}, "sites": [["Cu", "1a", 0, 0, 0], ["Cu", "2i", 0.4045, 0.8538, 0.1795], ["Au", "1g", 0, 0.5, 0.5], ["Au", "2i", 0.2497, 0.74, 0.8364], ["Zn", "2i", 0.0371, 0.0531, 0.6687], ["Zn", "2i", 0.2033, 0.3613, 0.9423], ["Zn", "2i", 0.4209, 0.5064, 0.2881], ["Zn", "2i", 0.4816, 0.8218, 0.5282]], "relaxed_in": "r²SCAN", "starting_structure": "a calculated one from the Alexandria database"}, "ground_state": {"method": "r²SCAN", "program": "our DFT code", "energy_above_hull_meV_per_atom": 107, "magnetic_order": "none"}, "notes_on_the_results": {"notes": ["Within 1.5 eV of the Fermi level the density of states, per eV and atom and averaged over about 0.1 eV, is highest (0.32) at the lower end of that range. Within 1.5 eV of the Fermi level it is lowest (0.20) at +1.45 eV.", "The rest of the states lies in shells that aren't named, such as most elements' outer s, or in no orbital, as between the atoms. At the Fermi level it is so large that the named shells are a poor description. Most metals' empty p shells aren't projected on, so their neighbours' counts and shares take in part of that weight."]}, "run_times": {"this_property": ["Our DFT code, r²SCAN single point with density of states (14 atoms, 270 k-points, 1,440-point k-mesh for the density of states): 2.1 min on 16 vCPUs (Intel Xeon)."]}}